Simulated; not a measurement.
{"formula": "As2O5", "space_group": "P4_12_12", "property": "relaxed structure and formation energy", "method": {"name": "r²SCAN", "program": "dft", "known_error": "On oxides and halides in our tests, it missed measured formation enthalpies by 0.07 eV per atom and volumes by 1% on average. Its competing phases and elements may have used any of our builds. Put on one zero, their energies agreed within 0.13 meV per atom in nine of ten, but about one magnetic run in fifty ended in another state."}, "notes": ["A learned potential took the relaxation's first steps, and DFT finished it. No distortion of lower symmetry was looked for, except any that an order of spins or orbitals brings, so the crystal may be unstable against one.", "The hull is built from a list of measured and predicted phases of these elements, in the same method. Most of those were relaxed by a learned potential and then loosely by DFT, which in a few left the potential's cell as it was.", "A label such as As1 counts that element's sites, in the structure's order.", "The gap in r²SCAN is typically 20 to 30% too narrow, by our tests."], "values": {"formation_energy_eV_per_atom": -1.209, "energy_above_hull_meV_per_atom": 0, "cohesive_energy_eV_per_atom": 4.06, "band_gap_eV": 2.44, "gap_is_direct": true, "least_direct_gap_eV": 2.44, "density_g_per_cm3": 4.44, "volume_Å3_per_atom": 12.27, "magnetic_order": "none", "dimensions_of_bonding": 3, "is_polar": false, "nearest_neighbours_Å": {"As–O": 1.68}, "neighbours": {"As1": "6 O (2 at 1.79, 2 at 1.83 and 2 at 1.85 Å) [AsO₆ octahedron, angles 83 to 97°]", "As2": "4 O (2 at 1.68 and 2 at 1.70 Å) [AsO₄ tetrahedron, angles 99 to 118°]", "O1": "2 As at 1.79 Å (136° apart)", "O2": "2 As at 1.70 and 1.83 Å (123° apart)", "O3": "2 As at 1.68 and 1.85 Å (133° apart)"}, "lowest_mixture_of_other_formulas": [{"formula": "AsO2", "space_group": "Pnma", "share_of_atoms": 0.857, "formation_energy_eV_per_atom": -1.238, "structure_is_from": "the Materials Project"}, {"formula": "O2", "space_group": "C2/m", "share_of_atoms": 0.143, "formation_energy_eV_per_atom": -0.028, "structure_is_from": "the Materials Project"}], "energy_above_that_mixture_meV_per_atom": -144}, "measured": ["Measured at an unlisted temperature, in space group P2_12_12_1: a = 4.626 Å, b = 8.450 Å and c = 8.646 Å (Jansen, Angewandte Chemie, 1977; COD 9012846). The relaxed volume is 1.6% larger. The relaxed crystal is more symmetric than the measured one: its cell's shape differs by strains of up to 1.3%, and its atoms are displaced by up to 0.21 Å.", "The calculation began from the structure of COD 9009803 (Jansen, Zeitschrift für Naturforschung B 34, 10, 1979).", "The measured enthalpy of formation is −1.362 eV per atom, at room temperature, for the crystal whose published structure has space group P2_12_12_1 (quoted by Friedrich et al., arXiv:1811.08952, 2018).", "The measured heat capacity is 16.64 J/(K·mol of atoms), at 298 K, for the crystal whose published structure has space group P2_12_12_1 (quoted by the CRC Handbook of Chemistry and Physics, 2000).", "The measured standard entropy is 15.06 J/(K·mol of atoms), at 298 K, for the crystal whose published structure has space group P2_12_12_1 (quoted by the CRC Handbook of Chemistry and Physics, 2000).", "A measured enthalpy of formation is usually for about 298 K, and from the elements in their standard states. It includes zero-point motion and the heat that the compound and its elements take up from 0 K, which a calculated formation energy leaves out.", "Measured on As2O5 (P212121): cohesive energy 4.0329 eV per atom (0 K).", "Measured on As2O5 (P212121): cohesive energy 4.32 eV per atom.", "Measured on As2O5 (phase not stated): density 4.32 g/cm³ (described as amorphous powder).", "Measured on As2O5 (amorphous): density 4.32 g/cm³ (298 K).", "Measured on As2O5 (P212121): formation enthalpy -221.1 kcal/mol (298 K).", "Measured on As2O5 (amorphous): formation enthalpy -925 kJ/mol, or -1.37 eV/atom (298.15 K).", "Measured on As2O5 (P212121): formation enthalpy -921 kJ/mol (298 K).", "Measured on As2O5 (P212121): volume 12.07 Å³/atom (diffraction)."], "structure": {"cell": {"a": 8.609, "c": 4.634}, "sites": [["As", "4a", 0.0978, 0.0978, 0], ["As", "4a", 0.7159, 0.7159, 0], ["O", "4a", 0.4444, 0.4444, 0], ["O", "8b", 0.0244, 0.7552, 0.6742], ["O", "8b", 0.1554, 0.264, 0.7692]], "relaxed_in": "r²SCAN", "before_relaxation": {"source": "a measured one from the Crystallography Open Database", "space_group": "P4_12_12", "cell": {"a": 8.572, "c": 4.636}, "sites": [["As", "4a", 0.098, 0.098, 0], ["As", "4a", 0.7169, 0.7169, 0], ["O", "4a", 0.4466, 0.4466, 0], ["O", "8b", 0.025, 0.7535, 0.6644], ["O", "8b", 0.1557, 0.2601, 0.7677]]}}, "notes_on_the_results": {"notes": ["Through its 6 O, As1 shares corners with 6 As (As–O–As 123 to 136°). Through its 4 O, As2 shares corners with 4 As (As–O–As 123 to 133°).", "The formation energy is relative to black As (not its usual form) and O₂ molecules.", "Another structure of this formula, a measured one (COD 9012846) in space group P2_12_12_1, is level with the crystal, and has nearly the same volume.", "The relaxed crystal is itself among the listed phases, one from the Materials Project, and the Materials Project or the COD lists a sample in its space group.", "No moments survive from a start with parallel spins.", "The band gap is direct, at Γ."]}, "run_times": {"relaxation_and_ground_state": ["The learned potential PET-MAD, first guess at the structure, which DFT may not use (28 atoms): 21 s on 4 vCPUs (Intel Xeon).", "r²SCAN single point, 2 runs (28 atoms): 39 s (24 k-points, spin-polarised) and 60 s (108 k-points) on 4 vCPUs (Intel Xeon).", "r²SCAN relaxation (28 atoms, 24 k-points, 5 steps): 26 s on 4 vCPUs (Intel Xeon 6975P-C).", "r²SCAN single point with band energies, 2 runs (28 atoms, 24 k-points): 42 s (bands at 36 k-points) and 48 s (bands at 3 k-points) on 4 vCPUs.", "Together these used 16 vCPU-minutes."]}}